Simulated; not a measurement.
{"title": "SOCl₂ breaking its S–Cl bond, on bare tetragonal SrTiO₃(001), SrO-ended", "sort": "an etchant's dissociation", "process": "chemical etching, by neutral molecules or atoms in a vacuum, with no ions, light or solvent", "equation": "the surface + SOCl₂(g) → Cl (on 4 Sr) + SOCl (on 1 O and 3 Sr), with the surface's Ti57–O89, Sr81–O89, Sr85–O89 and Sr86–O89 parted, where Cl99 has taken O89's site, where S97–Cl100 is stretched by over a fifth", "notation": "A star marks an atom that is bound to the rest of the solid, a dot a dangling bond, and (g) one molecule or atom in the gas.", "surface": "bare tetragonal SrTiO₃(001), SrO-ended.", "molecules": ["SOCl₂, thionyl chloride"], "series": [{"series": "A molecule breaks one of its bonds on a bare surface (the surface: bare tetragonal SrTiO₃(001), SrO-ended)", "what_changes": "the etchant", "here": "SOCl₂"}, {"series": "A molecule breaks one of its bonds on a bare surface (the etchant: SOCl₂)", "what_changes": "the surface and its site", "here": "bare tetragonal SrTiO₃(001), SrO-ended"}], "method": {"slab": "The slab was cut from the bulk crystal, with 5 planes, of which the lowest 2 are held. Its back is bare and relaxed. For this record DFT relaxed all but the 40 held atoms of the slab's 96 (Sr₂₄Ti₁₆O₅₆), in a periodic cell of 11.00 by 11.00 Å at 90° (1.21 nm²) that is 25 Å high.", "dft": "Plane-wave PAW DFT, with a cutoff of 540 eV (around which the plane waves fade out), a 2×2 mesh of k-points shifted from Γ by 0.5 and 0.5 of a step, Gaussian smearing of 0.01 eV and a dipole correction. Each gas is one molecule in a box, at the same cutoff. Structures were converged on r²SCAN+rVV10's own forces, to 0.03 eV/Å unless a doubt says otherwise, by our optimiser, in which a learned potential only chooses the next point. Each energy is then a single point with a search for lower electronic states, magnetic ones included. The values in HSE06-D3(BJ), rev-vdW-DF2, RPBE and ωB97M-V are such single points on r²SCAN+rVV10's structures, and not those methods' own minima or saddles. RPBE has no dispersion term, so can put a state that dispersion binds, as it does a large adsorbed molecule, far too high.", "search": "Paths were searched with the potential PET-MAD (PET-MAD-S 1.6, learned from r²SCAN without spin), with D3(BJ) added. From 1 choice of reacting atoms it relaxed 112 poses with the bonds half made, tried to climb from 16 of them to saddles, and drove the bonds from 10 other starts, and found 11 paths, repeats included. 6 of the lowest paths were then tried in DFT. The record gives one that runs downhill from the gas if there is one, and otherwise the lowest, preferring those without side reactions. Each saddle has a negative curvature in DFT, and was followed down on both sides. A lower path, or another reaction altogether, may exist. Any barrier between the gas and the path's start wasn't searched for in DFT. Beside those counts, a second search from 40 new starts, with another learned potential, offered DFT two further paths. The lowest product was sought from poses of the whole gas, and then by 601 relaxations in another learned potential, with the fragments set down at random sites or as in like cases' products. DFT relaxed 6 of the forms that those searches gave. The times that are listed leave out those searches' runs on the potentials.", "zero_point_terms": "They are harmonic, from the vibrations of 10 atoms at and around the reacting bonds, with all the others held.", "warnings": "The optimiser's points go through the program's interface for dynamics, which can warn of a trajectory's energy whenever the search jumps to an unrelated structure. A real change of electronic state at a given structure shows against its single point, and is then listed as a doubt."}, "known_errors": ["This sort of step hasn't been checked against measurements. Where 17 saddles from the same search were set against experiments, mostly for small molecules on silicon and metals, r²SCAN+rVV10's energy from the gas was off by 0.38 eV on average (70% of their mean size), and too low in 16.", "In a random 44 steps with a whole barrier, a harder search from another seed moved that by a mean 0.04 eV (3%), and lowered no highest saddle by over 0.05 eV, but in two it found only a barrier 0.3 or 0.5 eV (5 or 48%) higher. Of eight with a partial or stray path, it lowered one by 1.05 eV (75% of those barriers' mean). Of 11 with no barrier, it gave a saddle in one. ", "Energies are electronic ones, extrapolated to no smearing, with no zero-point, thermal or entropy terms and no spin–orbit coupling. They hold for this slab and coverage, and the slab's size wasn't varied for this case.", "The usual search tries only some starts, at nearby pairs of sites, so for a dissociation it can miss a much easier route, such as an attack from another side or by a farther atom."], "doubts": ["This slab is the plain cut of the crystal's low-temperature form, and leaves out any reconstruction of the real face.", "Some of these results are doubtful; see the notes after them."], "reacting_bonds": {"mechanism_searched": "One S–Cl bond parts. The halves were drawn towards open atoms of the surface, but are free to end anywhere, or to part further.", "site_and_mechanism": "with Cl drawn to Sr and S to O", "bonds_to_break": ["Cl99–S97"], "pairs_that_the_search_drew_together": ["Sr81–Cl99", "O89–S97"]}, "outcome": "One saddle was found on the path. The lowest product found with no other bond of the gas parted, no halogen in an anion's site and no new bond between anions is Cl (on 2 Sr) + SOCl (on 1 O and 3 Sr).", "values": [{"quantity": "barrier, for a later part of the step", "definition": "The energy of the saddle less that of the path's start.", "eV": {"r²SCAN+rVV10": 0.21, "HSE06-D3(BJ)": 0.14, "rev-vdW-DF2": 0.17, "RPBE": -0.11, "ωB97M-V": 0.1}, "agreement": "The slab's 4 methods with dispersion span 0.11 eV, or 52% of r²SCAN+rVV10's value. RPBE, without dispersion, has the opposite sign to r²SCAN+rVV10.", "zero_point_term_to_add_eV": {"r²SCAN+rVV10": 0.0}}, {"quantity": "saddle's energy from the gas, for a later part of the step", "definition": "The energy of the saddle less that of the reactants apart. It's negative where the saddle lies below the gas's level.", "eV": {"r²SCAN+rVV10": -3.97, "HSE06-D3(BJ)": -4.29, "rev-vdW-DF2": -3.63, "RPBE": -3.3, "ωB97M-V": -4.15}, "agreement": "The slab's 4 methods with dispersion agree on the sign, and span 0.66 eV, or 17% of r²SCAN+rVV10's value. RPBE, without dispersion, has the same sign as r²SCAN+rVV10.", "zero_point_term_to_add_eV": {"r²SCAN+rVV10": 0.05}}, {"quantity": "reverse barrier, for a part of the step", "definition": "The energy of the saddle less that of the path's end.", "eV": {"r²SCAN+rVV10": 1.05, "HSE06-D3(BJ)": 0.98, "rev-vdW-DF2": 0.98, "RPBE": 0.84, "ωB97M-V": 1.1}, "agreement": "The slab's 4 methods with dispersion span 0.12 eV, or 11% of r²SCAN+rVV10's value.", "zero_point_term_to_add_eV": {"r²SCAN+rVV10": 0.0}}, {"quantity": "largest rise", "definition": "Each method's own largest rise from one state to a later one, between the reactants and the products, among the states that it calculated. In r²SCAN+rVV10 it's from the path's start to the saddle.", "eV": {"r²SCAN+rVV10": 0.21, "HSE06-D3(BJ)": 0.14, "rev-vdW-DF2": 0.17, "RPBE": 0.0, "ωB97M-V": 0.1}, "agreement": "The slab's 4 methods with dispersion span 0.11 eV, or 52% of r²SCAN+rVV10's value.", "zero_point_term_to_add_eV": {"r²SCAN+rVV10": 0.0}}, {"quantity": "reaction energy", "definition": "The energy of the path's end less that of the reactants apart. It's negative where the step releases energy. The product is the minimum in which this path ends, and may not be the lowest.", "eV": {"r²SCAN+rVV10": -5.02, "HSE06-D3(BJ)": -5.27, "rev-vdW-DF2": -4.61, "RPBE": -4.14, "ωB97M-V": -5.25}, "agreement": "The slab's 4 methods with dispersion agree on the sign, and span 0.66 eV, or 13% of r²SCAN+rVV10's value. RPBE, without dispersion, has the same sign as r²SCAN+rVV10.", "zero_point_term_to_add_eV": {"r²SCAN+rVV10": 0.05}}, {"quantity": "reaction energy to the lowest product found, with no further reaction", "definition": "The energy of the same bond's splitting, to the lowest product of a separate search over sites and conformers, which a learned potential proposed and DFT relaxed. No path to that product was calculated. This case's series take this value. In it S97 is bonded to O98, O89 and Cl100; Cl99 is bonded to Sr88 and Sr81. The lowest product also has Ti57–O89, Sr83–O89 and Sr86–O89 parted, which its energy includes. The path's own product is lower, but has reacted further.", "eV": {"r²SCAN+rVV10": -4.02, "HSE06-D3(BJ)": -4.36, "rev-vdW-DF2": -3.65, "RPBE": -3.25, "ωB97M-V": -4.2}, "agreement": "The slab's 4 methods with dispersion agree on the sign, and span 0.71 eV, or 18% of r²SCAN+rVV10's value. RPBE, without dispersion, has the same sign as r²SCAN+rVV10."}], "notes": ["In the potential, 3 of the 11 paths that were found reached the product with no saddle.", "The first search's path had its top at -3.97 eV from the reactants apart in r²SCAN+rVV10, and a saddle at which none of the step's bonds was clearly changing. So the search was repeated from another seed. That gave a path whose saddles and end reach -3.96 eV, and whose end, which may be no minimum or may have reacted further, lies at -4.04 eV. It was less sound or not clearly better, so this record gives the first. The first's end lies at -5.02 eV."], "states": {"about": "All of these are r²SCAN+rVV10's, unless a key names another method. An atom's number is its place in the cell, and a bonded neighbour is any atom within about 1.3 times the sum of the covalent radii, which at a saddle can be a mere contact. Energies count from the surface before the step, with any arriving gas far away. An imaginary wavenumber is from DFT's curvature along a direction that the optimiser's model gave, so its size is a lower limit. A slab's gap and edges are those of the whole thin slab at its k-points, surface states and underside included, so they aren't the material's own. Those points omit Γ, so they can overstate even the slab's gap, and serve only to compare states. Where a molecule has no bound empty level, its LUMO is a state of its box. The dipole is the whole cell's, and is positive where its positive end is on top.", "in_order": [{"state": "the surface before the step", "is": "a minimum", "bonded_neighbours_Å": {"Sr81": "8 O at 2.56 to 2.76", "O89": "Ti57 1.92, Sr83 2.75, Sr86 2.76, Sr85 2.76, Sr81 2.76"}, "bader_charges_e": {"Sr81": 1.61, "O89": -1.39}, "gap_eV": {"r²SCAN+rVV10": 2.74, "HSE06-D3(BJ)": 3.88}, "band_edges_from_the_vacuum_eV": {"r²SCAN+rVV10": {"highest_filled": -4.13, "lowest_empty": -1.4}, "HSE06-D3(BJ)": {"highest_filled": -4.77, "lowest_empty": -0.89}}, "dipole_e_Å": 0.0}, {"state": "the arriving gas", "is": "a molecule of SOCl₂", "lengths_Å": {"Cl99–S97": 2.09}, "bonded_neighbours_Å": {"S97": "O98 1.44, Cl99 2.09, Cl100 2.09", "Cl99": "S97 2.09"}, "bader_charges_e": {"S97": 1.76, "Cl99": -0.27}, "homo_lumo_gap_eV": {"r²SCAN+rVV10": 4.43, "HSE06-D3(BJ)": 5.38}}, {"state": "the path's start", "is": "a minimum", "energy_eV": -4.18, "lengths_Å": {"Cl99–S97": 2.48, "Sr81–Cl99": 3.18, "O89–S97": 1.5}, "bonded_neighbours_Å": {"Sr81": "8 O at 2.57 to 2.96, Cl99 3.18", "O89": "S97 1.50, Sr81 2.57, Sr85 2.57", "S97": "O98 1.49, O89 1.50, Cl99 2.48, Cl100 2.48, Sr86 3.60, Sr83 3.60", "Cl99": "S97 2.48, Sr81 3.18, Sr86 3.19"}, "bader_charges_e": {"Sr81": 1.64, "O89": -1.41, "S97": 2.3, "Cl99": -0.62, "sum over the atoms from the gas": -0.35}, "gap_eV": {"r²SCAN+rVV10": 2.66, "HSE06-D3(BJ)": 3.79}, "dipole_e_Å": -1.14, "other_bonds_since_the_reactants": "Sr83–S97, Sr83–O98, Sr83–Cl100, Sr85–Cl100, Sr86–S97, Sr86–O98 and Sr86–Cl99 formed, and Ti57–O89, Sr83–O89 and Sr86–O89 parted"}, {"state": "the saddle", "is": "a saddle", "energy_eV": -3.97, "lengths_Å": {"Cl99–S97": 3.36, "Sr81–Cl99": 2.93, "O89–S97": 1.49}, "imaginary_wavenumber_per_cm": 27, "bonded_neighbours_Å": {"Sr81": "O69 2.60, O66 2.61, O91 2.61, O74 2.64, O77 2.77, O94 2.85, O93 2.94, Cl99 2.93", "O89": "S97 1.49, Sr85 2.50, Sr83 2.67", "S97": "O98 1.46, O89 1.49, Cl100 2.41, Sr83 3.28, Sr85 3.49", "Cl99": "Sr86 2.89, Sr81 2.93"}, "bader_charges_e": {"Sr81": 1.62, "O89": -1.39, "S97": 2.35, "Cl99": -0.83, "sum over the atoms from the gas": -0.34}, "gap_eV": {"r²SCAN+rVV10": 2.64, "HSE06-D3(BJ)": 3.69}, "dipole_e_Å": -1.33, "other_bonds_since_the_reactants": "Sr83–S97, Sr83–O98, Sr85–S97, Sr85–Cl100 and Sr86–Cl99 formed, and Ti57–O89, Sr81–O89 and Sr86–O89 parted"}, {"state": "the path's end", "is": "a minimum", "energy_eV": -5.02, "lengths_Å": {"Cl99–S97": 4.67, "Sr81–Cl99": 3.04, "O89–S97": 1.46}, "bonded_neighbours_Å": {"Sr81": "O66 2.53, O69 2.55, O91 2.62, O77 2.66, O74 2.69, O94 2.79, O93 2.84, Cl99 3.04", "O89": "S97 1.46, Sr83 2.65", "S97": "O89 1.46, O98 1.46, Cl100 2.54", "Cl99": "Sr81 3.04, Sr86 3.07, Sr85 3.10, Sr83 3.12"}, "bader_charges_e": {"Sr81": 1.61, "O89": -1.33, "S97": 2.38, "Cl99": -0.84, "sum over the atoms from the gas": -0.41}, "gap_eV": {"r²SCAN+rVV10": 2.33, "HSE06-D3(BJ)": 3.37}, "dipole_e_Å": -0.93, "other_bonds_since_the_reactants": "Sr83–Cl99, Sr84–Cl100, Sr85–Cl99, Sr85–Cl100, Sr86–Cl99 and Sr87–O98 formed, and Ti57–O89, Sr81–O89, Sr85–O89 and Sr86–O89 parted"}]}, "structures": {"about": "Positions in Å of the reacting groups and the atoms that hold them, with the vacuum along +z. The minima and saddles are r²SCAN+rVV10's. The slab is periodic in its plane, so two bonded atoms may be printed a cell apart.", "the path's start": "Sr81 13.89 -0.01 13.81; Sr83 8.11 0.02 13.82; Sr84 8.18 5.50 13.65; Sr85 11.00 2.90 13.82; Sr86 11.00 -2.90 13.83; Sr87 5.49 2.83 13.65; O89 11.75 0.75 15.01; S97 10.97 -0.03 16.01; O98 10.05 -0.95 15.28; Cl99 12.77 -1.74 16.22; Cl100 9.26 1.76 16.23", "the saddle": "Sr81 13.87 -0.07 13.81; Sr83 8.07 0.07 13.77; Sr84 8.21 5.47 13.72; Sr85 11.01 2.96 13.76; Sr86 11.03 -2.88 13.81; Sr87 5.49 2.80 13.66; O89 10.28 0.91 15.00; S97 9.78 1.04 16.40; O98 8.37 0.66 16.43; Cl99 12.18 -1.26 15.90; Cl100 9.83 3.45 16.50", "the path's end": "Sr81 13.88 -0.01 13.69; Sr83 8.12 0.06 13.79; Sr84 8.22 5.46 13.78; Sr85 10.95 2.92 13.80; Sr86 11.01 -2.87 13.70; Sr87 5.51 2.80 13.75; O89 8.04 1.11 16.22; S97 7.57 2.34 16.85; O98 6.40 2.93 16.20; Cl99 11.06 -0.01 14.83; Cl100 9.37 4.04 16.28"}, "notes_on_the_results": {"doubts": ["Another proposed path, which might be lower, came to nothing in DFT. The path has a hump, at which no saddle was found.", "The path starts from an adduct, with O89–S97 formed already. No saddle was located for that, and any adsorption energy may be an adduct's.", "By the path's start O89 has already moved by over 1 Å, with Ti57–O89, Sr83–O89 and Sr86–O89 parted. No saddle was located for that, and one may lie higher.", "At the saddle none of the step's own bonds is clearly forming or breaking: each is either well beyond a bond's length or little changed by the unstable mode, in which Cl100 moves most. So it's either a very loose saddle or that of another motion on the way, such as a group's turning. Values that rest on it are this path's, and a better path may lie lower."]}, "run_times": ["search for the step's paths with the learned potential PET-MAD and D3(BJ), 2 runs (100 atoms): 2,087 to 5,849 s each on 16 vCPUs (AMD EPYC).", "starts for a second search with the learned potential PET-MAD and D3(BJ), 2 runs (100 atoms): 381 to 412 s each on 8 vCPUs (AMD EPYC).", "searches for saddles and their ends with a learned potential, and not DFT, 2 runs (100 atoms): 30 to 59 s each on one shared H100.", "single points on a second search's paths with the learned potential PET-MAD and D3(BJ), 2 runs (100 atoms): 138 to 170 s each on 4 vCPUs (AMD EPYC).", "r²SCAN+rVV10 relaxation, with the learned potential PET-MAD choosing the steps, 8 runs (96 to 100 atoms): 78 to 788 s each on 16 vCPUs (AMD EPYC 9755, Intel Xeon, Intel Xeon 6975P-C).", "r²SCAN+rVV10 single point, with a search for lower electronic states, 14 runs (96 to 100 atoms): 196 to 591 s each on 16 vCPUs (AMD EPYC, AMD EPYC 9755, Intel Xeon, Intel Xeon 6975P-C, Intel Xeon Platinum 8488C).", "r²SCAN+rVV10 relaxation of a molecule in the DFT code, with the learned potential PET-MAD choosing the steps (4 atoms): 26 s on 8 vCPUs (AMD EPYC).", "r²SCAN+rVV10 single point of a molecule in the DFT code, with a search for lower electronic states (4 atoms): 29 s on 8 vCPUs (AMD EPYC).", "r²SCAN+rVV10 search for saddles and their ends in the DFT code, with the learned potential PET-MAD choosing the steps, 2 runs (100 atoms): 6,148 to 10,682 s each on 16 vCPUs (AMD EPYC).", "rev-vdW-DF2 single point, with a search for lower electronic states, 2 runs (96 to 100 atoms): 92 to 206 s each on 16 vCPUs (AMD EPYC, AMD EPYC 9755).", "RPBE single point, with a search for lower electronic states, 2 runs (96 to 100 atoms): 101 to 179 s each on 16 vCPUs (AMD EPYC, AMD EPYC 9755).", "HSE06-D3(BJ) single point, with a search for lower electronic states (100 atoms): 29 s on one H100.", "ωB97M-V single point, with a search for lower electronic states, 2 runs (96 to 100 atoms): 79 to 85 s each on one H100.", "rev-vdW-DF2 single point of a molecule in the DFT code, with a search for lower electronic states (4 atoms): 25 s on 8 vCPUs (AMD EPYC).", "RPBE single point of a molecule in the DFT code, with a search for lower electronic states (4 atoms): 14 s on 8 vCPUs (AMD EPYC).", "HSE06-D3(BJ) single point of a molecule in the DFT code, with a search for lower electronic states (4 atoms): 24 s on 8 vCPUs (AMD EPYC).", "ωB97M-V single point of a molecule in the DFT code, with a search for lower electronic states (4 atoms): 51 s on 8 vCPUs (AMD EPYC).", "HSE06-D3(BJ) single point, with a search for lower electronic states (96 atoms): 1,663 s on 16 vCPUs (Intel Xeon).", "a run of the DFT code that needed more memory (96 atoms): 5,111 s on 16 vCPUs (Intel Xeon).", "rev-vdW-DF2 single points on 3 structures in the DFT code, with a search for lower electronic states, 2 runs (100 atoms): 401 s each on 16 vCPUs (AMD EPYC, Intel Xeon).", "RPBE single points on 3 structures in the DFT code, with a search for lower electronic states, 2 runs (100 atoms): 393 to 816 s each on 16 vCPUs (AMD EPYC, Intel Xeon).", "HSE06-D3(BJ) single points on 3 structures in the DFT code, with a search for lower electronic states, 2 runs (100 atoms): 85 to 92 s each on one H100.", "ωB97M-V single points on 3 structures in the DFT code, with a search for lower electronic states, 2 runs (100 atoms): 233 to 256 s each on one H100.", "r²SCAN+rVV10 force constants by finite differences in the DFT code, 7 runs (96 to 100 atoms): 917 to 1,666 s each on 16 vCPUs (AMD EPYC, Intel Xeon).", "r²SCAN+rVV10 force constants by finite differences in the DFT code (4 atoms): 85 s on 8 vCPUs (AMD EPYC)."]}